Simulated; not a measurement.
{"step": "Si2H6* → SiH3SiH2* + H*", "covered_by": "iPr-dad*, 1 in the cell, or 0.6 a nm²", "abbreviations": {"iPr-dad": "1,4-diisopropyl-1,4-diazabutadiene, C8H16N2"}, "face": "CoSi(100)", "about": "Part of a network of reactions for the thermal atomic layer deposition of CoSi on itself. The slab was cut from the crystal at rev-vdW-DF2's lattice (a = 4.419 Å), and is 7.5 Å thick, with its lowest 50% of atoms held and Co and Si outermost. In rev-vdW-DF2 it had the lowest surface energy, by only 1 to 3%, of 29 endings of 6 low-index faces that aren't polar, each in its smallest cell, at chemical potentials midway between those of the film's equilibria with its two neighbouring solids. In rev-vdW-DF2's tests of this slab with Cl, CO and an adatom, a finer k-mesh than the energies' moved an energy of adsorption by up to 0.008 eV (0.5%), a wider cell (where the site was the same) by 0.005 eV (0.3%), and more held layers by 0.01 eV (0.7%), where the percentages are of those energies' mean size. The clean slab has no moment in rev-vdW-DF2, but r²SCAN+rVV10 has a magnetic state that is 20 meV an atom lower, which isn't used.", "method": "Plane-wave PAW DFT in our DFT code. rev-vdW-DF2 made the structures and vibrations, from starts that learned potentials proposed, and r²SCAN+rVV10, optB88-vdW and RPBE are single points on those structures. optB88-vdW is close kin to rev-vdW-DF2, so their agreement shows little. RPBE has no dispersion, so it binds large fragments too weakly, to the slab and to each other. A star marks what is adsorbed. Energies are electronic, with no zero-point energy unless they say so. PET-MAD ran with D3 dispersion. The slab is Co64Si64, with its lowest 64 atoms held, in a cell of 1.56 nm² by 25 Å, with a dipole correction. Its k-mesh is 2×2 shifted for structures and 2×2 shifted for energies, which are extrapolated from a Gaussian smearing of 0.2 eV. Each energy had a search for lower electronic states. rev-vdW-DF2's also tested for a magnet, and the other methods have spin only where it found one. In a bond or a structure the slab's atoms are marked (s) and the layer's (l), and z is from the slab's highest atom under the layer alone. Atoms count as bonded within 1.22 times the sum of their covalent radii plus 0.1 Å, and hollows of different stacking aren't told apart. Wavenumbers are with the slab held still, so by the reduced mass the stretch of a bond to one of its atoms is too low, by up to about half where that atom is much the lighter. The layer is held still too, so the stretch of a heavy atom's bond to one of its light atoms can be several times too low. The layer's copies are spectators, and whatever the equation names is added to them. Every structure has that same count, which stay whole on the slab but are arranged anew, and its energy is taken against the layer alone, as its own search arranged it, which needn't be the lowest way. What is added can squeeze the spectators into the rest of a small cell, which can cost more than on a wide face at this coverage. Only a metal atom that is added, bare or in a complex, may bond to spectators, and not if one of its ligands is their like. Any other bond to one counts as another species, and so as another step. Whether such a layer would form, or last at a process's temperature, isn't tested here. Each reactant and product is at its lowest found, in a cell of its own with the whole layer. But Si2H6* was sought by landing the free molecule, so a lower form may lie behind a barrier. A path may pass through such a form, and the values still count from the given one.", "the_layer_alone_in_rev-vdW-DF2": {"copies_by_their_bonds": {"C to 1 Co; C to 1 Co and 1 Si; N to 1 Co and 1 Si; N to 1 Si": 1}}, "search": "The learned potential PET-MAD began 18 scans and 40 guesses with the bonds half made, tried tops in 112 further arrangements of the spectators, and refined the lowest. DFT tried 3 of its lowest paths, and a lower one may exist. Moves between sites, of the spectators too, are taken to be faster than the step.", "known_errors": ["Against 15 barriers of small molecules on Ru, Rh, Ir and NiAl, derived from measurements (three are those of functionals that match molecular beams, one of them RPBE), the mean absolute error was 0.41 eV (46% of the mean size) in rev-vdW-DF2, 0.50 (55%) in r²SCAN+rVV10, 0.35 (39%) in optB88-vdW and 0.16 (18%) in RPBE. On average rev-vdW-DF2 put the 7 from the gas 0.56 eV (77%) too low, the 5 splittings on the surface 0.29 eV (31%) too low and the 3 recombinations 0.28 eV (22%) too high. In rev-vdW-DF2, 29 differences between them of over 0.2 eV (0.87 on average) were 58% off, and 86% had the right sign. So rev-vdW-DF2 missed our pass mark (0.2 eV and 25%, with differences under 50% off and 85% right in sign). RPBE met it. Trends between faces are barely tested. No measured case had a halogen, a precursor or a large ligand, or was on Mo or a silicide.", "That check is of clean faces. Among spectators only two values were checked, water's binding among O on Ru and CO's barrier to burning among O on Rh (with 0.44 of a layer, against the measured 0.5), and the mean absolute error was 0.18 eV (20% of the mean size) in rev-vdW-DF2, 0.33 (37%) in r²SCAN+rVV10, 0.18 (21%) in optB88-vdW and 0.27 (30%) in RPBE. These are too few for a pass.", "A lower arrangement may exist. A fragment that is no step's reactant has seldom had such a start.", "Of 161 random states and tops on covered faces, a search twice as long from another seed found one lower by over 0.1 eV for 29 (18%), by 1.12 eV at most, and only a higher one for 25. It found one for 1 of the 2 that had none.", "In 14 random cases with no spin in the narrower cells, VASP's r²SCAN+rVV10 gave the saddles' heights over their two ends within 0.008 eV of this program's on average (1.0% of their mean size), and 0.04 eV at worst."], "outcome": "The top is a saddle that was converged on DFT's forces, with a negative curvature along its mode. DFT relaxations from its two sides gave the structures before and after it. Those could stop at 0.05 eV/Å, so either may be a shelf and no true minimum. The Si–H distance is already 1.95 Å in the minimum before this saddle, which is past what counts as a bond. DFT also followed that first stretch, and its top lies 0.23 eV lower in rev-vdW-DF2, though that is no converged saddle.", "top_above_the_reactants_eV": {"covered": {"rev-vdW-DF2": 0.29, "r²SCAN+rVV10": 0.25, "optB88-vdW": 0.38, "RPBE": 0.32, "range": "0.13 eV, 42% of their mean size (0.13 eV without RPBE)"}}, "top_above_the_free_molecule_eV": {"covered": {"rev-vdW-DF2": -2.14, "r²SCAN+rVV10": -2.47, "optB88-vdW": -1.9, "RPBE": -0.96, "range": "1.51 eV, 81% of their mean size (0.57 eV without RPBE)", "signs": "agree"}, "clean": {"rev-vdW-DF2": -2.06, "r²SCAN+rVV10": -2.46, "optB88-vdW": -1.82, "RPBE": -1.09}}, "top_above_the_products_eV": {"covered": {"rev-vdW-DF2": 0.97, "r²SCAN+rVV10": 1.08, "optB88-vdW": 0.92, "RPBE": 0.76, "range": "0.32 eV, 34% of their mean size (0.16 eV without RPBE)"}, "clean": {"rev-vdW-DF2": 0.71, "r²SCAN+rVV10": 0.75, "optB88-vdW": 0.62, "RPBE": 0.65}}, "reaction_energy_eV": {"covered": {"rev-vdW-DF2": -0.68, "r²SCAN+rVV10": -0.83, "optB88-vdW": -0.53, "RPBE": -0.44, "range": "0.39 eV, 63% of their mean size (0.30 eV without RPBE)", "signs": "agree"}}, "rise_of_the_top_from_the_clean_face_eV": {"rev-vdW-DF2": -0.09, "r²SCAN+rVV10": -0.01, "optB88-vdW": -0.08, "RPBE": 0.13, "range": "0.22 eV, of values near zero (0.08 eV without RPBE)", "signs": "differ, but only by RPBE's"}, "entrance": "PET-MAD pressed the molecule through the layer onto the slab and lifted it off in several ways, and DFT relaxed only the highest point of the lowest one or two, with the height of its centre held and springs that keep its bonds from stretching far, which can raise it. A point whose layer then moved by over 0.8 Å is passed over, so the easiest way in may be lower. It lay 5.7 Å from the slab, and at -0.14 eV against the free molecule in rev-vdW-DF2. So no clear barrier over the gas was seen, but the potential may hide one further in. The layer moved by up to 0.3 Å in that relaxation, so a point further in may lie higher.", "rates": {"about": "By transition-state theory, at kT/h over the highest in free energy of the top and the two sides, with no tunnelling, diffusion or count of equivalent paths. Where two fragments meet, a constant is per site, and is to be multiplied by both coverages. The adsorbate's atoms vibrate harmonically on a rigid slab, with imaginary modes and those under 50 cm⁻¹ raised to that, which understates the entropy of what is loosely bound. They leave out the layer's own vibrations and the entropy of its arrangements.", "°C": [200, 300, 400], "forward": {"rev-vdW-DF2_zero_point_change_to_the_top_eV": -0.1, "rev-vdW-DF2_prefactor_over_the_top_at_300_°C_per_s": "3.2e+12", "log10_rate_constant_per_s": {"rev-vdW-DF2": [10.4, 10.8, 11.1], "r²SCAN+rVV10": [10.8, 11.1, 11.4], "optB88-vdW": [9.4, 10.0, 10.4], "RPBE": [10.1, 10.6, 10.9], "range": [1.4, 1.1, 1.0], "range_without_RPBE": [1.4, 1.1, 1.0]}}, "backward": {"rev-vdW-DF2_zero_point_change_to_the_top_eV": -0.06, "rev-vdW-DF2_prefactor_over_the_top_at_300_°C_per_s": "1.2e+13", "log10_rate_constant_per_s": {"rev-vdW-DF2": [3.4, 5.1, 6.3], "r²SCAN+rVV10": [2.2, 4.2, 5.5], "optB88-vdW": [4.0, 5.6, 6.8], "RPBE": [5.6, 7.0, 7.9], "range": [3.4, 2.8, 2.4], "range_without_RPBE": [1.8, 1.4, 1.3]}}, "from_the_gas": {"about": "Of an ideal gas that is trapped at every collision, and then either leaves or takes this step, on 15 sites a nm². It assumes a free way to where the path begins, which may be a ready hole in the layer, so the real chance may be orders of magnitude lower.", "collisions_per_site_and_s_at_10_Pa": [10000.0, 9300.0, 8600.0], "log10_chance_per_collision_if_the_way_in_is_free": {"rev-vdW-DF2": [0.0, 0.0, 0.0], "r²SCAN+rVV10": [0.0, 0.0, 0.0], "optB88-vdW": [0.0, 0.0, 0.0], "RPBE": [0.0, 0.0, 0.0], "range": [0.0, 0.0, 0.0], "range_without_RPBE": [0.0, 0.0, 0.0]}}}, "in_rev-vdW-DF2": {"apart": {"Si2H6*": "Si to 1 Co (×2); H to 1 Co (×2)", "H*": "H to 1 Co", "SiH3SiH2*": "Si to 2 Co and 3 Si; H to 1 Co (×2); Si to 1 Co and 1 Si"}, "along_the_path": {"before": {"eV_against_the_top_on_the_structures_mesh": -0.23, "parting_Si1–H4_Å": 1.95, "bonded": "Si to 1 Co and 1 Si; H to 1 Si; H to 1 Co (×2); Si to 1 Co"}, "top": {"eV_against_the_top_on_the_structures_mesh": 0.0, "parting_Si1–H4_Å": 2.87, "bonded": "Si to 1 Co and 1 Si; H to 1 Si; H to 1 Co (×2); Si to 1 Co"}, "after": {"eV_against_the_top_on_the_structures_mesh": 0.0, "parting_Si1–H4_Å": 2.9, "bonded": "Si to 1 Co and 1 Si; H to 1 Si; H to 1 Co (×2); Si to 1 Co"}}, "at_the_top": {"bonds_to_the_slab_Å": {"Si1–Co(s)": [2.23], "Si1–Si(s)": [2.57], "H3–Si(s)": [1.78], "H4–Co(s)": [1.59], "Si5–Co(s)": [2.32], "H7–Co(s)": [1.52]}, "own_bonds_Å": {"Si1–H2": 1.51, "Si1–H3": 1.65, "Si1–Si5": 2.41, "Si5–H6": 1.51, "Si5–H7": 1.86, "Si5–H8": 1.51}, "bader_charge_e": -0.44, "bader_charges_e": {"Si1": 1.11, "H2": -0.63, "H3": -0.67, "H4": -0.24, "Si5": 1.57, "H6": -0.66, "H7": -0.27, "H8": -0.66}, "work_function_eV": {"the_layer_alone": 3.91, "with_it": 4.07}, "wavenumbers_cm-1": "125i 86 152 190 235 286 321 368 407 435 493 580 642 647 695 753 887 1036 1444 1520 1833 2027 2043 2063", "moment_of_the_cell_μB": {"the_layer_alone": 0.19, "with_it": 0}, "to_the_nearest_spectators_Å": ["Si1–H(l) 3.68"], "structure_Å": "Si1 0.00 0.00 1.89; H2 0.44 0.64 3.19; H3 -1.36 0.91 1.71; H4 2.54 0.44 0.62; Si5 -1.28 -2.03 2.12; H6 -0.30 -2.97 2.78; H7 -2.37 -3.36 1.42; H8 -2.32 -1.75 3.18; Si(s) -1.08 1.36 0.01; Co(s) 1.10 0.26 -0.03; Co(s) -2.02 -2.78 0.06; H(l) 1.76 3.10 2.84"}}, "notes": ["Some of the clean face's values are from a cell of another width."], "doubts": ["Some of these results are doubtful; see the notes after them."], "notes_on_the_results": {"doubts": ["On PET-MAD 9 of 56 starts of Si2H6* broke up, so it may split where it reaches the slab, as most of those starts put it in a ready hole in the layer. Its state is only the lowest that stayed whole.", "The layer alone has a moment, but r²SCAN+rVV10 would make the whole slab a magnet. So that method ran without spin, and its energy includes rev-vdW-DF2's change with spin, of -0.00 eV."]}, "run_times": ["a search for a fragment's layers with the learned potential PET-MAD (284 atoms): 8,229 s on 16 vCPUs (AMD EPYC).", "anneals by molecular dynamics, and relaxations with a learned potential, and not DFT (154 atoms): 117 s on one shared H100.", "relaxations with a learned potential, and not DFT (154 atoms): 3 s on one shared H100.", "rev-vdW-DF2 relaxation of a slab in our DFT code, 5 runs (154 atoms): 309 to 691 s each on 16 vCPUs (AMD EPYC).", "rev-vdW-DF2 single point on a slab in our DFT code, with a search for lower electronic states, 4 runs (154 to 162 atoms): 78 to 3,207 s each on 16 vCPUs (AMD EPYC, Intel Xeon).", "a search for a fragment's poses with the learned potential PET-MAD (136 atoms): 817 s on 16 vCPUs (AMD EPYC).", "a search for a step's saddles with the learned potential PET-MAD, 2 runs (136 to 162 atoms): 1,113 to 2,132 s each on 16 vCPUs (AMD EPYC, Intel Xeon).", "a search for a fragment's poses among spectators with the learned potential PET-MAD (162 atoms): 1,359 s on 16 vCPUs (Intel Xeon).", "rev-vdW-DF2 search for a saddle and its ends in our DFT code, with the learned potential PET-MAD choosing the steps, 2 runs (162 atoms): 862 to 4,278 s each on 16 vCPUs (AMD EPYC, Intel Xeon).", "r²SCAN+rVV10 single point on a slab in our DFT code, with a search for lower electronic states, 2 runs (154 to 162 atoms): 317 to 345 s each on 16 vCPUs (AMD EPYC, Intel Xeon).", "optB88-vdW single point on a slab in our DFT code, with a search for lower electronic states, 2 runs (154 to 162 atoms): 63 to 1,054 s each on 16 vCPUs (AMD EPYC, Intel Xeon).", "RPBE single point on a slab in our DFT code, with a search for lower electronic states, 2 runs (154 to 162 atoms): 39 to 1,480 s each on 16 vCPUs (AMD EPYC, Intel Xeon).", "rev-vdW-DF2 force constants of an adsorbate by finite differences in our DFT code, 2 runs (162 atoms): 1,184 to 1,634 s each on 16 vCPUs (Intel Xeon)."]}